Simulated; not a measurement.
{"formula": "WO2IBr", "space_group": "Cc", "property": "relaxed structure and formation energy", "method": {"name": "r²SCAN+rVV10", "program": "our DFT code", "known_error": "On layered crystals in our tests, it missed measured formation enthalpies by 0.08 eV per atom and volumes by 1.9% on average. Its competing phases and elements may have used any of our builds. Put on one zero, their energies agreed within 0.13 meV per atom in nine of ten, but about one magnetic run in fifty ended in another state."}, "notes": ["A learned potential took the relaxation's first steps, and DFT finished it. No distortion of lower symmetry was looked for, except any that an order of spins or orbitals brings, so the crystal may be unstable against one.", "The values with spin–orbit coupling rest on a further run, with no atom moved. All the others leave it out. In our tests on six compounds, our DFT code and VASP differed by 0.01 eV per atom on average in the coupling's effect on the formation energy.", "The hull is built from a list of measured and predicted phases of these elements, in the same method. Most of those were relaxed by a learned potential and then loosely by DFT, which in a few left the potential's cell as it was.", "In our tests the cohesive energies of 22 transition metals missed by 0.4 eV per atom on average, and a compound carries its elements' errors in proportion.", "A label such as O1 counts that element's sites, in the structure's order.", "The formation energy is relative to bcc W, O₂ molecules, solid I₂ and solid Br₂.", "Our list of phases has no other structure of this formula, so none was compared.", "With spin–orbit coupling a gap in r²SCAN+rVV10 is usually too narrow, so it needn't be nearer the real one than the gap without."], "caution": "Some of these results are doubtful; see the notes after them.", "structure": {"cell": {"a": 16.485, "b": 3.882, "c": 7.473, "beta": 103.08}, "sites": [["W", "4a", 0, 0.0653, 0], ["O", "4a", 0.0003, 0, 0.2502], ["O", "4a", 0.0005, 0.4821, 0.5003], ["I", "4a", 0.1665, -0.0082, 0.5831], ["Br", "4a", 0.3465, 0.5024, 0.9234]], "relaxed_in": "r²SCAN+rVV10", "before_relaxation": {"source": "a calculated one from the Open Quantum Materials Database", "space_group": "Cc", "cell": {"a": 16.202, "b": 3.886, "c": 7.592, "beta": 103.44}, "sites": [["W", "4a", 0, 0.0521, 0], ["O", "4a", 0.0002, 0.0021, 0.2437], ["O", "4a", 0.0002, 0.486, 0.4931], ["I", "4a", 0.1699, 0.0007, 0.5732], ["Br", "4a", 0.3424, 0.495, 0.9101]]}}, "values": {"formation_energy_eV_per_atom": -1.459, "energy_above_hull_meV_per_atom": 0, "cohesive_energy_eV_per_atom": 4.87, "band_gap_eV": 0.58, "gap_is_direct": false, "least_direct_gap_eV": 0.62, "density_g_per_cm3": 6.03, "volume_Å3_per_atom": 23.29, "magnetic_order": "none", "formation_energy_with_spin_orbit_eV_per_atom": -1.448, "band_gap_with_spin_orbit_eV": 0.45, "least_direct_gap_with_spin_orbit_eV": 0.45, "dimensions_of_bonding": 2, "is_polar": true, "nearest_neighbours_Å": {"W–O": 1.76, "W–Br": 2.48, "W–I": 2.68}, "neighbours": {"W": "4 O (1 at 1.76, 2 at 1.89 and 1 at 2.12 Å), 1 Br at 2.48 Å and 1 I at 2.68 Å [WO₄BrI octahedron, uneven bonds, angles 82 to 98°]", "O1": "2 W at 1.89 Å (180° apart)", "O2": "2 W at 1.76 and 2.12 Å (179° apart)", "I": "1 W at 2.68 Å", "Br": "1 W at 2.48 Å"}, "shortest_distances_of_other_pairs_Å": {"W–W": 3.77}, "lowest_mixture_of_other_formulas": [{"formula": "WO2Br2", "space_group": "C2/c", "share_of_atoms": 0.5, "formation_energy_eV_per_atom": -1.558, "structure_is_by_analogy": true}, {"formula": "WO2I2", "space_group": "C2/c", "share_of_atoms": 0.5, "formation_energy_eV_per_atom": -1.353, "structure_is_from": "our own calculations"}], "energy_above_that_mixture_meV_per_atom": -4}, "notes_on_the_results": {"notes": ["With a gap as narrow as this crystal's, r²SCAN+rVV10 can put the wrong valley lowest, as it does in Ge.", "Through its 4 O, 1 I and 1 Br, W shares corners with 4 W (W–O–W 179 to 180°).", "The strongest bonds, judged by their lengths, form layers, and the shortest contact between those is I–Br at 3.93 Å.", "No moments survive from a start with parallel spins.", "The band gap is indirect, from a point near k = (0, 0.36, 0) to Γ. The least direct gap lies at Γ. Here k is in the reciprocal axes of the conventional cell.", "Spin–orbit coupling changes the gap by at most a third, and on average narrows the direct gaps by under a third of the least one, so the bands are taken not to be inverted by it.", "At its size, the gap in r²SCAN+rVV10 is typically 20 to 40% too narrow, by our tests, and can be under half the real one."]}, "run_times": {"relaxation_and_ground_state": ["The learned potential PET-MAD, first guess at the structure, which DFT may not use (10 atoms): 19 s on 4 vCPUs (Intel Xeon).", "Our DFT code, r²SCAN+rVV10 single point, 2 runs (10 atoms): 17 s (60 k-points) and 20 s (36 k-points, spin-polarised) on 4 vCPUs (Intel Xeon).", "Our DFT code, r²SCAN+rVV10 single point (10 atoms, 192 k-points): 13 s on 16 vCPUs (Intel Xeon).", "Our DFT code, r²SCAN+rVV10 relaxation, 2 runs (10 atoms): 17 s (200 k-points, 2 steps) and 28 s (96 k-points, 8 steps) on 16 vCPUs (Intel Xeon).", "Our DFT code, r²SCAN+rVV10 single point with band energies, 2 runs (10 atoms, 120 k-points): 13 s (bands at 40 k-points) and 78 s (bands at 197 k-points) on 16 vCPUs (Intel Xeon).", "Our DFT code, r²SCAN+rVV10+SOC single point with band energies, 2 runs (10 atoms, 60 k-points): 19 s (bands at 11 k-points) and 19 s (with a search for the band edges over many further k-points) on 16 vCPUs (Intel Xeon).", "Together these used 54 vCPU-minutes."]}}